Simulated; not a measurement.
{"title": "A matched pair for the selective deposition of HfO₂: HfCl₄, with hexyne as the inhibitor, on oxidised Cu and on SiO₂", "precursor": "HfCl₄ [hafnium tetrachloride]", "inhibitor": "hexyne [3-hexyne]", "series": ["Selective deposition: HfCl₄ [hafnium tetrachloride], after hexyne [3-hexyne], on two surfaces. The first is each member in turn, and the second is amorphous SiO₂ with 4.1 OH per nm²", "Selective deposition: HfCl₄ [hafnium tetrachloride], after each inhibitor, on two surfaces. The first is Cu₂O(100) with 5.6 bridging OH per nm² (a model of copper's native oxide), and the second is amorphous SiO₂ with 4.1 OH per nm²"], "method": "Plane-wave PAW DFT, on periodic slabs. Learned potentials quenched any glass and proposed the poses and paths, and r²SCAN+rVV10 refined the lowest, so it gives the structures, bond lengths and charges. The other functionals' energies are single points on those structures, with hybrids only where the slab has a gap. A lower pose or path may exist, and only a few sorts of first reaction were searched. On a layer those were up to three sorts at what is left of the surface, and one attack on the inhibitor.", "known_errors": "Such calculations failed our test of whether they predict a measured selectivity. A kinetic rule, which we fixed beforehand, turned their energies into a call of growth on one surface, on the other, or with no selectivity. It was right for 22 of 50 published cases (44%), where always saying “no selectivity” is right for 25. Of the 25 selective cases it got 6 and had 3 backwards, and it called 9 of the other 25 selective. Where all the functionals agreed it was right for 19 of 38. On 24 further cases it got 11, as does that same guess. This tests the slabs, the energies and that rule together, and says nothing of any one energy's accuracy. The simpler comparisons of rates that are given here weren't tested themselves, and neither they nor the methods' agreement should be read as a forecast of whether or where a film grows. Each surface is one small, ideal patch, which is taken to stay as it is. A rate is that of the most reactive site that was found, however scarce, so a face with few such sites can seem as reactive as one with many. Steps, grain boundaries, dirt, later reactions, the precursor's decomposition in the gas and the growth of nuclei are left out, so a ratio of first steps' rates isn't a film's selectivity. This method's transition states missed our check against measurements: r²SCAN+rVV10 put 18 of 19, mostly of small molecules on silicon and metals, lower against the gas than experiments do, and was off by 0.38 eV on average (76% of their mean size, or 3.7 decades in a rate at 250 °C), and rev-vdW-DF2 by 0.30 eV (59%). A second check judged r²SCAN+rVV10's mean errors by pass marks that we fixed beforehand. Its measurements are mostly of small molecules, and its desorptions mostly of weakly bound ones, near 200 K. The 55 free-energy barriers to desorption from metals were 22% off, mostly too high, which passes, but is no better than guessing one value for all (rev-vdW-DF2 was 30% off, mostly too low, and misses). Without Au and Ag r²SCAN+rVV10's error is 32%, which would miss. The 31 on bare oxides and graphite were 18% off, which passes (rev-vdW-DF2 was 29% off, and misses). The 20 prefactors of desorption were 1.5 decades off, mostly too high, which only just passes, but is no better than guessing one value for all. The 16 free-energy barriers to a first reaction on metals were 26% off, mostly too low, which misses (rev-vdW-DF2 was 26% off, mostly too low, and misses). The 14 free-energy barriers to a layer's decomposition on metals were 51% off, mostly too high, which misses, and is no better than guessing one value for all (rev-vdW-DF2 was 50% off, and misses). The worst was four times too high, in a perfect layer that left its fragments no free site, and 3 more layers gave no value. The 10 chances that a precursor reacts at a collision were 4.2 decades off, too high in 8, which misses, and is no better than guessing one value for all (rev-vdW-DF2 was 4.0 decades off, too high in 8, and misses). About half of those references are our estimates from the dose that saturates a face, whereas the calculation is for its best site. The 12 chances that H₂ or CH₄ reacts at a collision with a metal were 1.6 decades off, too high in 12, which passes (rev-vdW-DF2 was 1.0 decades off, too high in 10, and passes). The 43 full layers' densities were 27% off, which misses. On metals the outcome was right for 42 of 43 molecules that react on heating, and 18 of 27 that leave whole, which misses. Another 5 of its slowest cases hadn't ended. No rate was checked for a precursor of Mo, Ru or Hf, on a native oxide, or for any precursor on a layer. The SiO₂ slab isn't in its lowest form. The values here count from the slab as it was prepared, unless they say otherwise.", "definitions": "Energies are electronic ones, in eV, with no zero-point term. A binding energy, a top and a reaction energy count from the surface and the molecule apart, and are negative where they lie lower. A reaction's top is its highest saddle, or what stands in for one, and its products may lie higher still. Its barrier is that top above the whole molecule's bound state, as it's given. No barrier was searched between that state and the gas or a path's start, so the desorption barrier is taken as the binding's size. A reaction's values are those of the site where its path was followed, and its product may lie lower at another. A table of the fastest reaction's rates takes each method's own fastest at each temperature. But on a layer each reaction's way in from the gas was followed too, and gives the top where it's the harder step. A star marks what is bound to the surface, and ·H a molecule or ligand that has taken up a hydrogen.", "rates": {"about": "Rates are by transition-state theory, from each named method's energies on r²SCAN+rVV10's structures, with a value for each temperature. The spread is the range of the methods' logarithms. rev-vdW-DF2 and optB88-vdW are close kin, so their agreement shows little. Gases are ideal, with their translation, rigid rotation, symmetry number and spin. Calculated vibrations are r²SCAN+rVV10's harmonic ones, of the whole molecule and of the surface's light atoms that it engages. A small imaginary one counts as real, and any under 50 cm⁻¹ is raised to that. Estimated vibrations come from a rule of ours, which turns a gas's rigid motions into soft vibrations and is fitted to calculated ones, so their prefactors are only typical ones. On 919 calculated states, most of them outside that fit, it misses the free energy's thermal part by 12% on average (about 13-fold in a rate at 280 °C), and by far more with bulky ligands, so it's shifted to match a like calculated state where there is one. Every site is taken to cover 0.2 nm², to match the calculated one, to ignore its neighbours and to trap each molecule that strikes it while it's empty. Desorption follows from that by detailed balance. “At once” marks a constant over kT/h, about 10¹³ s⁻¹, where this theory fails and no spread is given. A reaction's rate is how fast an unreacted site is converted for good, if that were its only reaction. A product can fall back until its by-product leaves, or until a further step uses it up, which is assumed to take a second. Only the time that a site spends unreacted is counted, so a rate can exceed that step's. The rate includes the wait for a molecule, so it can't exceed the collisions, and methods that all reach that limit may still differ on the barrier. Tunnelling, other conformers and a weakly bound molecule's free gliding are left out, so the spread isn't the whole error. These are single steps on an ideal face, and not rates of growth.", "celsius": [150, 250, 350], "pressures_Pa": {"precursor": 10, "inhibitor": 100}}, "surfaces": {"oxidised Cu": {"is": "Cu₂O(100) with 5.6 bridging OH per nm² (a model of copper's native oxide)", "note": "A real native oxide is disordered, can have Cu(II) at its top, and has the metal beneath it. This slab has none of those, and no Cu that lacks a bond.", "slab's_band_edges_from_the_vacuum_eV": {"r²SCAN+rVV10": {"highest_filled": -4.15, "lowest_empty": -3.0}, "HSE06-D3(BJ)": {"highest_filled": -4.9, "lowest_empty": -2.5}}}, "SiO₂": {"is": "amorphous SiO₂ with 4.1 OH per nm²", "note": "This is one patch of 1.5 nm² of one glass, whose sites differ from each other and from other patches'. It has strained small rings, and hollows about 5 Å deep.", "slab's_band_edges_from_the_vacuum_eV": {"r²SCAN+rVV10": {"highest_filled": -8.15, "lowest_empty": -1.93}, "HSE06-D3(BJ)": {"highest_filled": -9.09, "lowest_empty": -1.75}}}}, "precursor_on_the_clean_surfaces": {"oxidised Cu": {"cell": "1.43 nm², 120 atoms before the gas, 1×1 k-points and 540 eV", "whole_molecule": {"shortest_distances_Å": {"its Hf to the face's O": 2.3, "its Cl to the face's H": 2.31}, "its_most_stretched_bond": "Hf–Cl, by 6%", "bader_charge_of_the_bound_molecule_e": -0.11, "binding_energy_eV": {"r²SCAN+rVV10": -1.81, "rev-vdW-DF2": -1.35, "optB88-vdW": -1.54, "HSE06-D3(BJ)": -1.92, "spread": "0.57 eV (31%)"}, "vibrations": "calculated", "desorption": {"log10_prefactor_per_second_at_250_C": 17.1, "log10_rate_constant_per_second": {"r²SCAN+rVV10": [-3.2, 0.7, 3.3], "rev-vdW-DF2": [2.3, 5.2, 7.1], "optB88-vdW": [0.0, 3.3, 5.5], "HSE06-D3(BJ)": [-4.5, -0.3, 2.5], "spread": [6.8, 5.5, 4.6]}}}, "fastest_reaction_by_r²SCAN+rVV10_at_250_C": {"equation": "O–H* + HfCl₄ → O–HfCl₃* + HCl", "sort": "exchange of its Cl with the face's O–H", "lengths_at_its_top_Å": {"O–H, parting": 1.74, "H–Cl, forming": 1.33, "Hf–O, forming": 2.01}, "barrier_eV": {"r²SCAN+rVV10": 0.89, "rev-vdW-DF2": 0.83, "optB88-vdW": 0.86, "HSE06-D3(BJ)": 1.0, "spread": "0.17 eV (19%)"}, "reaction_energy_with_the_by_product_in_the_gas_eV": {"r²SCAN+rVV10": -0.87, "rev-vdW-DF2": -0.58, "optB88-vdW": -0.71, "HSE06-D3(BJ)": -0.97, "spread": "0.39 eV (45%)"}, "desorption_barrier_of_the_by_product_eV": "The products lie under 0.1 eV higher apart than where the path ended, which may be a strained state.", "vibrations": "calculated and estimated", "log10_prefactor_per_second_at_250_C": 13.2}, "log10_rate_of_the_fastest_reaction_per_site_per_second": {"r²SCAN+rVV10": [3.3, 4.1, 4.1], "rev-vdW-DF2": [3.8, 4.0, 3.7], "optB88-vdW": [3.6, 4.1, 4.0], "HSE06-D3(BJ)": [3.9, 3.9, 4.1], "spread": [0.6, 0.2, 0.4]}, "other_reactions": [{"equation": "HfCl₄ → HfCl₃* + Cl*, with one of the face's OH pulled off it and onto the Hf", "r²SCAN+rVV10": {"reaction_energy_eV": -2.0}, "notes_on_the_results": {"doubts": ["At 250 °C its product mostly falls back.", "A path with a saddle 0.17 eV lower was passed over, for its poorer product or its other stages."]}}]}, "SiO₂": {"cell": "1.45 nm², 101 atoms before the gas, 1×1 k-points and 540 eV", "whole_molecule": {"shortest_distances_Å": {"its Hf to the face's O": 2.32, "its Cl to the face's H": 2.36}, "its_most_stretched_bond": "Hf–Cl, by 6%", "bader_charge_of_the_bound_molecule_e": -0.04, "binding_energy_eV": {"r²SCAN+rVV10": -1.32, "rev-vdW-DF2": -1.03, "optB88-vdW": -1.28, "HSE06-D3(BJ)": -1.36, "ωB97M-V": -1.44, "spread": "0.41 eV (31%)"}, "vibrations": "calculated", "desorption": {"log10_prefactor_per_second_at_250_C": 17.4, "log10_rate_constant_per_second": {"r²SCAN+rVV10": [3.0, 5.7, 7.6], "rev-vdW-DF2": [6.4, 8.5, 9.9], "optB88-vdW": [3.5, 6.2, 8.0], "HSE06-D3(BJ)": [2.5, 5.4, 7.3], "ωB97M-V": [1.6, 4.6, 6.7], "spread": [4.8, 3.9, 3.2]}}}, "fastest_reaction_by_r²SCAN+rVV10_at_250_C": {"equation": "O–H* + HfCl₄ → O–HfCl₃* + HCl", "sort": "exchange of its Cl with the face's O–H", "lengths_at_its_top_Å": {"O–H, parting": 1.39, "H–Cl, forming": 1.43, "Hf–O, forming": 2.1}, "barrier_eV": {"r²SCAN+rVV10": 0.59, "rev-vdW-DF2": 0.57, "optB88-vdW": 0.59, "HSE06-D3(BJ)": 0.63, "ωB97M-V": 0.72, "spread": "0.15 eV (25%)"}, "reaction_energy_with_the_by_product_in_the_gas_eV": {"r²SCAN+rVV10": -0.56, "rev-vdW-DF2": -0.43, "optB88-vdW": -0.59, "HSE06-D3(BJ)": -0.66, "ωB97M-V": -0.67, "spread": "0.24 eV (43%)"}, "desorption_barrier_of_the_by_product_eV": {"r²SCAN+rVV10": 0.5, "rev-vdW-DF2": 0.4, "optB88-vdW": 0.49, "HSE06-D3(BJ)": 0.43, "ωB97M-V": 0.49, "spread": "0.10 eV (20%)"}, "vibrations": "calculated", "log10_prefactor_per_second_at_250_C": 12.5}, "log10_rate_of_the_fastest_reaction_per_site_per_second": {"r²SCAN+rVV10": [4.2, 4.1, 4.0], "rev-vdW-DF2": [4.1, 3.7, 3.1], "optB88-vdW": [4.2, 4.1, 4.0], "HSE06-D3(BJ)": [4.2, 4.1, 4.0], "ωB97M-V": [4.1, 4.1, 4.0], "spread": [0.1, 0.4, 0.9]}}}, "inhibitor_on_the_clean_surfaces": {"oxidised Cu": {"cell": "1.43 nm², 120 atoms before the gas, 1×1 k-points and 540 eV", "whole_molecule": {"shortest_distances_Å": {"its C to the face's H": 2.33}, "bader_charge_of_the_bound_molecule_e": 0.0, "binding_energy_eV": {"r²SCAN+rVV10": -0.8, "rev-vdW-DF2": -0.64, "optB88-vdW": -0.81, "HSE06-D3(BJ)": -0.84, "spread": "0.20 eV (25%)"}, "vibrations": "calculated", "desorption": {"log10_prefactor_per_second_at_250_C": 16.8, "log10_rate_constant_per_second": {"r²SCAN+rVV10": [8.4, 10.1, 11.1], "rev-vdW-DF2": [10.4, 11.6, 12.5], "optB88-vdW": [8.3, 9.9, 11.0], "HSE06-D3(BJ)": [7.9, 9.7, 10.8], "spread": [2.5, 1.9, 1.7]}}}, "fastest_reaction_by_r²SCAN+rVV10_at_250_C": {"equation": "O–H* + hexyne → O–(hexyne·H)*, with one of the face's O pulled off it and onto the C", "doubts": ["Some of these results are doubtful; see the notes after them."], "sort": "addition of the face's O–H across its C≡C bond", "lengths_at_its_top_Å": {"O–C, forming": 2.21}, "bader_charge_of_the_gas's_atoms_at_its_end_e": 0.76, "barrier_eV": {"r²SCAN+rVV10": 1.24, "rev-vdW-DF2": 1.33, "optB88-vdW": 1.41, "HSE06-D3(BJ)": 1.98, "spread": "0.74 eV (60%)"}, "top_eV": {"r²SCAN+rVV10": 0.44, "rev-vdW-DF2": 0.69, "optB88-vdW": 0.6, "HSE06-D3(BJ)": 1.14, "spread": "0.70 eV (159%)"}, "reaction_energy_eV": {"r²SCAN+rVV10": -1.62, "rev-vdW-DF2": -1.33, "optB88-vdW": -1.4, "HSE06-D3(BJ)": -1.5, "spread": "0.29 eV (18%)"}, "vibrations": "calculated", "log10_prefactor_per_second_at_250_C": 11.3, "notes_on_the_results": {"doubts": ["Its top is that of an earlier step, on the one way that DFT traced back from its path's start, and another way might be lower."]}}, "log10_rate_of_the_fastest_reaction_per_site_per_second": {"r²SCAN+rVV10": [-5.9, -4.9, -4.1], "rev-vdW-DF2": [-8.9, -7.2, -6.1], "optB88-vdW": [-7.7, -6.4, -5.4], "HSE06-D3(BJ)": [-14.2, -11.5, -9.7], "spread": [8.3, 6.6, 5.6]}}}, "inhibitor_layers": {"oxidised Cu": {"form": "a layer of C₆H₁₁ from hexyne, held by C–O and C–Cu bonds, in place of some of the face's H (hexyne + H* → C₆H₁₁*)", "molecules_in_the_cell": 4, "molecules_per_nm2": 2.8, "height_Å": 4.5, "bonds_to_the_face": {"C–O": {"for_each_molecule": 1.0, "mean_Å": 1.35}, "C–Cu": {"for_each_molecule": 0.5, "mean_Å": 2.14}}, "share_of_the_face_hidden_from_above": 0.89, "widest_opening_from_above_Å": 1.8, "widest_opening_with_one_missing_Å": 5.0, "face's_protons_left_in_the_cell": {"O–H": 4}, "energy_of_adding_the_first_eV": {"r²SCAN+rVV10": -1.74, "rev-vdW-DF2": -1.53, "optB88-vdW": -1.66, "HSE06-D3(BJ)": -1.81, "spread": "0.28 eV (16%)"}, "notes_on_the_results": {"doubts": ["By r²SCAN+rVV10 this form wouldn't be taken up in 100 s at 100 Pa and then stay for a second, between 100 and 300 °C, so the layer may not form."]}}, "SiO₂": {"form": "a layer of C₆H₁₁ from hexyne, held by C–O bonds, in place of some of the face's H (hexyne + H* → C₆H₁₁*)", "doubts": ["Some of these results are doubtful; see the notes after them."], "molecules_in_the_cell": 5, "molecules_per_nm2": 3.4, "height_Å": 4.4, "bonds_to_the_face": {"C–O": {"for_each_molecule": 1.0, "mean_Å": 1.39}}, "share_of_the_face_hidden_from_above": 0.94, "widest_opening_from_above_Å": 1.2, "widest_opening_with_one_missing_Å": 4.1, "face's_protons_left_in_the_cell": {"O–H": 1}, "energy_of_adding_the_first_eV": {"r²SCAN+rVV10": -1.68, "rev-vdW-DF2": -1.61, "optB88-vdW": -1.79, "HSE06-D3(BJ)": -1.78, "ωB97M-V": -1.64, "spread": "0.18 eV (11%)"}, "notes_on_the_results": {"doubts": ["By r²SCAN+rVV10 this form wouldn't be taken up in 100 s at 100 Pa and then stay for a second, between 100 and 300 °C, so the layer may not form.", "The layer with a hole lies 0.3 eV above the best packing of as many molecules, and one of its face's atoms is 1.6 Å from its place on the clean face. So the hole may be more reactive than a site that was never filled."]}}}, "precursor_on_a_full_layer": {"oxidised Cu": "It isn't given here, since this layer isn't shown to stay at any of these temperatures, by any of the methods.", "SiO₂": "It wasn't calculated, since this layer isn't shown to stay at any of these temperatures, by any of the methods."}, "precursor_on_a_layer_with_one_molecule_missing": {"oxidised Cu": "It isn't given here, since this layer isn't shown to stay at any of these temperatures, by any of the methods.", "SiO₂": "It wasn't calculated, since this layer isn't shown to stay at any of these temperatures, by any of the methods."}, "comparison": {"about": "These are calculated steps on ideal slabs, and no forecast of whether or where a film grows, even where the methods agree. A rule that we built on such steps called 22 of 50 published cases of selective deposition rightly (44%), where always saying “no selectivity” gets 25. What follows comes from the same states as the rates above. The precursor's uptake is how often an empty site gains it for at least a second. Where the bound molecule stays that long, every collision is assumed to count, less any that a calculated saddle before that state turns back. Otherwise it's the collisions times the chance of its likeliest reaction that leaves its central atom there. It has a range where a product can fall back or carry that atom off, or where the whole molecule, if it ignored its neighbours, would fill most sites but leaves within a second, as the further step that uses that state up takes a second or no time. Where r²SCAN+rVV10 has a by-product leave within that second, its calculated exit is the further step, and gives no range. By our own criterion the inhibitor stays where a lone molecule takes the layer's form within 100 s at 100 Pa, and then can't return to the gas within a second. A form that loses an H to a metal, or an acidic one to a bare metallic nitride's N or a metal's adsorbed O (whose hop to the metal is assumed), stays instead unless it's over 0.2 eV uphill in free energy, with that H adsorbed or gone as H₂ at 0.1 Pa, and always where we lack the H's energy. The layer is then taken to be complete, unless heat removes one of its molecules, or takes one over the top of a scission on a metal (other than a β hydrogen's), within a second, which may only thin it, and the precursor then has no rate. Nor has it where a form that wouldn't last crosses such a top, or loses one of two fragments other than H, sooner than it returns to the gas. Otherwise, where no form stays the surface is taken to be clean, though a few molecules may still break there, and where only another form does, whose layer wasn't calculated, the precursor has no rate. A layer is full by our own cut-off on what a further molecule gains, and a missing molecule's site is as it was before the inhibitor came. Further bonds, cross-links and reactions of a molecule's leftover ligands are left out, and only a few sorts of loss were searched. A form that has given off a by-product is assumed not to return, though on a hydroxylated oxide it might, by taking a neighbouring OH's proton.", "the_inhibitor's_fate": {"oxidised Cu": {"r²SCAN+rVV10": ["reacts too slowly to stay", "reacts too slowly to stay", "reacts too slowly to stay"], "rev-vdW-DF2": ["reacts too slowly to stay", "reacts too slowly to stay", "reacts too slowly to stay"], "optB88-vdW": ["reacts too slowly to stay", "reacts too slowly to stay", "reacts too slowly to stay"], "HSE06-D3(BJ)": ["reacts too slowly to stay", "reacts too slowly to stay", "reacts too slowly to stay"]}, "SiO₂": {"r²SCAN+rVV10": ["reacts too slowly to stay", "reacts too slowly to stay", "reacts too slowly to stay"], "rev-vdW-DF2": ["reacts too slowly to stay", "reacts too slowly to stay", "reacts too slowly to stay"], "optB88-vdW": ["reacts too slowly to stay", "reacts too slowly to stay", "reacts too slowly to stay"], "HSE06-D3(BJ)": ["reacts too slowly to stay", "reacts too slowly to stay", "reacts too slowly to stay"], "ωB97M-V": ["reacts too slowly to stay", "reacts too slowly to stay", "reacts too slowly to stay"]}}, "log10_of_the_precursor's_uptake_on_oxidised Cu_over_that_on_SiO₂": {"without the inhibitor": {"r²SCAN+rVV10": [0.0, 0.0, 0.0], "rev-vdW-DF2": [0.0, 0.3, 0.7], "optB88-vdW": [0.0, 0.0, 0.0], "HSE06-D3(BJ)": [0.0, 0.0, 0.0], "spread": [0.0, 0.3, 0.7]}}, "at_250_C": {"the inhibitor": "By r²SCAN+rVV10, on oxidised Cu the inhibitor reacts too slowly to stay, and on SiO₂ it reacts too slowly to stay. On oxidised Cu the inhibitor would react in about 10^4.9 s, so a longer dose or a slightly lower barrier would leave some of it.", "without the inhibitor": "By r²SCAN+rVV10, on oxidised Cu the precursor is taken up by reacting (O–H* + HfCl₄ → O–HfCl₃* + HCl), at about 10^4 s⁻¹. On SiO₂ the precursor is taken up by reacting (O–H* + HfCl₄ → O–HfCl₃* + HCl), at about 10^4 s⁻¹. Its calculated uptake is within tenfold on the two by all 4 methods. It's over 1 s⁻¹ on both by all 4 methods."}}, "run_times": {"about": "Measured hours of all the calculations that this pair draws on, most of which other records share. A card is a GPU.", "programs": ["dft", "dft", "PET-MAD-S 1.6.0", "simple-dftd3 1.7"], "r²SCAN+rVV10": {"core_hours": 271.77}, "rev-vdW-DF2": {"core_hours": 17.33}, "optB88-vdW": {"core_hours": 15.84}, "HSE06-D3(BJ)": {"core_hours": 8.72, "card_hours": 0.27}, "ωB97M-V": {"core_hours": 0.9, "card_hours": 0.21}, "searches, and other runs": {"core_hours": 209.77, "card_hours": 0.21}}}